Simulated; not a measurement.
{"formula": "Ba2NiPtO6", "space_group": "Fm-3m", "property": "magnetic ordering temperature, exchange couplings and magnons", "method": {"name": "r²SCAN linear response, with a classical Monte Carlo", "program": "The DFT code and UppASD 6.0.2"}, "notes": ["These values belong to the calculated collinear order, which may well not be the real one, and another order would have others.", "The spins are turned slightly, with all the electrons free to relax, and the energy is mapped on E = −Σ J e·e over pairs of unit vectors, so a positive J favours parallel spins.", "The response leaves out the U with which the crystal was relaxed.", "The model leaves out anisotropy, which can hold a collinear order against a small gain.", "The Curie–Weiss temperature is much rougher than an ordering temperature, and can have the wrong sign where couplings compete.", "A coupling's neighbours are the number of such pairs that an atom of its first site has, on average.", "The values leave out spin–orbit coupling.", "The remaining notes are on the crystal's structure and ground state.", "The magnetic orders were compared without spin–orbit coupling, which is strong on Pt, and can change which is lowest.", "r²SCAN+U can choose the wrong magnetic order, or give one to a crystal that really has none."], "caution": "Some of these results are doubtful; see the notes after them.", "structure": {"cell": {"a": 8.066}, "sites": [["Ba", "8c", 0.25, 0.25, 0.25], ["Ni", "4a", 0, 0, 0], ["Pt", "4b", 0.5, 0.5, 0.5], ["O", "24e", 0.2567, 0, 0]], "relaxed_in": "r²SCAN+U (U = 2.4 eV on Ni)", "starting_structure": "a calculated one from the Alexandria database"}, "values": {"curie_temperature_K": null, "mean_field_temperature_K": null, "curie_weiss_temperature_K": 293, "model_keeps_the_order": false, "magnon_bandwidth_meV": null, "mean_spins_with_what_they_induce_μB": {"Ni": 2.05, "Pt": 1.95}, "chief_couplings": [{"pair": "Ni–Pt", "distance_Å": 4.03, "neighbours": 6, "J_meV": 15.6}, {"pair": "Ni–Ni", "distance_Å": 5.7, "neighbours": 12, "J_meV": -1.6}, {"pair": "Ni–Ni", "distance_Å": 8.07, "neighbours": 6, "J_meV": -13.2}, {"pair": "Pt–Pt", "distance_Å": 5.7, "neighbours": 12, "J_meV": 5.8}]}, "ground_state": {"method": "r²SCAN+U", "program": "dft", "energy_above_hull_meV_per_atom": 64, "magnetic_order": "ferromagnetic"}, "notes_on_the_results": {"notes": ["An oxide or a halide without a gap is often a false metal, whose couplings can be far from the real crystal's.", "In this calculation it is a metal. The moment on O (0.24 μB) counts as induced, and not as a spin. Induced moments are by Hirshfeld's partitioning.", "All of one atom's couplings add up to: Ni −4.39, Pt +164 meV. The model fades them out between 12 and 24 Å, and each sum is of the faded ones, though the chief couplings are given whole.", "Cooled in UppASD, the model ends in a spiral or canted state, 9.9 meV per spin below this order. That gain is 19.9% of the cooled state's energy. In that state the Ni–Pt pairs at 4.03 Å that are parallel in this order have a mean cosine of +0.53, and the Ni–Ni pairs at 8.07 Å that are parallel in this order have a mean cosine of −0.44.", "In a classical Monte Carlo (UppASD) the cooled state orders at 285 K, against 433 K in mean field. Since that state isn't the collinear order that was calculated, neither of its temperatures is given as a value. Couplings from small turns may not hold so far from the calculated order, so they suggest only that turning some spins would lower it.", "The response is on a k-mesh of 729 points, with a smearing of 0.1 eV.", "A metal's distant couplings converge slowly. In our test on 142 metals of up to 16 atoms, by the force theorem, a k-mesh 1.5 times as fine, with the couplings faded out by 36 Å, changed the mean-field temperature by a median 1%. It changed those stiffnesses and magnon speeds that we would give as values by a median 3%, and one in ten by over 14%, and it reversed the order's stability against small turns in 9 of the metals.", "The remaining notes are on the crystal's structure and ground state.", "The crystal comes out as a metal with its U, which suits insulators: a U favours moments, and an order of charges or orbitals that would open a gap can be missed."]}, "run_times": {"this_property": ["r²SCAN single point (10 atoms, 5×5×5 k-mesh, spin-polarised, light settings): 13 s on 4 vCPUs (Intel Xeon).", "r²SCAN single point with exchange couplings (10 atoms, 9×9×9 k-mesh, spin-polarised): 4.7 min on 4 vCPUs (Intel Xeon).", "UppASD, classical Heisenberg Monte Carlo temperature scan with the model's ground state (2 spins and 894 couplings per cell, supercells of some thousands of spins): 5.4 min on 2 vCPUs (Intel Xeon).", "Together these used 31 vCPU-minutes."]}}